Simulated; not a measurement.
{"formula": "Sc2MgIr4In", "space_group": "P4/mmm", "property": "Mössbauer parameters", "of": {"nucleus": "193Ir"}, "method": {"name": "r²SCAN", "program": "dft", "known_error": "These runs use's own PAW data, which differ from the ground state's."}, "notes": ["Spin–orbit coupling is left out, which can move the gradients at and beside Ir and In. In our tests it moved some heavy elements' by next to nothing, and Bi's in Bi₂Se₃ by over half."], "structure": {"cell": {"a": 4.501, "c": 6.36}, "sites": [["Sc", "1a", 0, 0, 0], ["Sc", "1d", 0.5, 0.5, 0.5], ["Mg", "1b", 0, 0, 0.5], ["Ir", "4i", 0, 0.5, 0.2551], ["In", "1c", 0.5, 0.5, 0]], "relaxed_in": "r²SCAN", "starting_structure": "a calculated one from the Open Quantum Materials Database"}, "values": {"sites": {"Ir": {"isomer_shift_mm_per_s": -0.08, "quadrupole_splitting_mm_per_s": 0.28, "Vzz_1e21_V_per_m2": 1.77, "asymmetry": 0.35, "Vzz_axis": "at right angles to c"}}}, "ground_state": {"method": "r²SCAN", "program": "dft", "energy_above_hull_meV_per_atom": 1, "magnetic_order": "none"}, "notes_on_the_results": {"notes": ["The parameters are for atoms at rest. Velocities are for the γ ray of 73 keV. The splitting has the sign of eQVzz, for the ground level's tabulated quadrupole moment Q of +751 mb (Stone, IAEA, INDC(NDS)-0833, 2021).", "By Löwdin's projections in the DFT code, Ir's d orbitals hold 8.25 electrons, and dxy + dx²−y² − (dxz + dyz)/2 − dz² is −0.04, with z along the axis of Vzz. These counts move charge from anions to cations, so they compare only between sites with like neighbours, and to about 0.03 electron. A positive imbalance makes Vzz more positive, but uneven p orbitals, which aren't counted, often outweigh it.", "The isomer shift is against Ir metal, from the density at the nucleus by a straight line that is fitted to the measured shifts of 7 sites. So few sites make the known error itself unsure, and five of them are complex ions, which we calculated in salts of our own choice."]}, "run_times": {"this_property": ["r²SCAN single point with electric field gradients (8 atoms, 2,916 k-points): 33 s on 4 vCPUs (Intel Xeon).", "r²SCAN single point with electric field gradients on a coarser k-mesh as a check (8 atoms, 1,372 k-points): 96 s on 4 vCPUs (Intel Xeon).", "r²SCAN single point (8 atoms, 640 k-points): 14 s on 4 vCPUs (AMD EPYC).", "Together these used 9.5 vCPU-minutes."]}}